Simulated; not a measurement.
{"formula": "KLiCdO2", "space_group": "C2/m", "property": "electric field gradients and quadrupole couplings", "method": {"name": "r²SCAN", "program": "dft", "known_error": "In our tests on 74 crystals, 83 quadrupole couplings of various elements lay typically 10% from the measured ones, and within 25% four times in five, though small ones can be far off."}, "notes": ["The gradients are for atoms at rest. Vzz is the tensor's principal value of largest size. A coupling is the size of eQVzz/h, for the isotope's tabulated quadrupole moment Q (Stone, IAEA, INDC(NDS)-0833, 2021). A site's number counts its element's sites in the structure's order.", "The remaining notes are on the crystal's structure and ground state.", "The gap of an oxide of Zn, Cd, In or tetravalent Sn in r²SCAN is often half the real one."], "caution": "Some of these results are doubtful; see the notes after them.", "values": {"sites": {"K": {"Vzz_1e21_V_per_m2": -2.78, "asymmetry": 0.03, "isotope": "39K", "quadrupole_coupling_size_MHz": 4.05, "highest_NQR_line_MHz": 2.02}, "Li": {"Vzz_1e21_V_per_m2": -0.08, "asymmetry": 0.53, "Vzz_axis": "along b", "isotope": "7Li", "quadrupole_coupling_size_MHz": 0.078, "highest_NQR_line_MHz": 0.041}, "Cd": {"Vzz_1e21_V_per_m2": 17.0, "asymmetry": 0.2}, "O1": {"Vzz_1e21_V_per_m2": -5.41, "asymmetry": 0.62, "isotope": "17O", "quadrupole_coupling_size_MHz": 3.35, "highest_NQR_line_MHz": 0.942}, "O2": {"Vzz_1e21_V_per_m2": 5.07, "asymmetry": 0.86, "isotope": "17O", "quadrupole_coupling_size_MHz": 3.14, "highest_NQR_line_MHz": 0.849}}}, "structure": {"cell": {"a": 11.49, "b": 3.56, "c": 7.582, "beta": 100.35}, "sites": [["K", "4i", 0.1753, 0, 0.1541], ["Li", "4i", 0.1879, 0, 0.5511], ["Cd", "4i", 0.4568, 0, 0.3055], ["O", "4i", 0.1385, 0, 0.8], ["O", "4i", 0.3601, 0, 0.5615]], "relaxed_in": "r²SCAN", "starting_structure": "a calculated one from the Alexandria database"}, "ground_state": {"method": "r²SCAN", "program": "dft", "energy_above_hull_meV_per_atom": 0, "magnetic_order": "none"}, "notes_on_the_results": {"notes": ["Where the asymmetry is near 1, Vzz's sign and axis say little."]}, "run_times": {"this_property": ["r²SCAN single point with electric field gradients (10 atoms, 240 k-points): 21 s on 4 vCPUs (Intel Xeon)."]}}